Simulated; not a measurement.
{"formula": "RbKCu2F8", "space_group": "I-4", "property": "band gap", "method": {"name": "HSE06, without phonons or spin–orbit coupling, but for the values that name the coupling", "program": "dft", "known_error": "In our one test on a compound with trivalent Cu, Ag or Au, the mixed-valent AgO, HSE06's gap was a few tenths of an eV narrower than the measured one, though it often overstates other metals' gaps between d levels."}, "notes": ["If this gap lies between the filled and the empty d levels of Cu, HSE06 may overstate it, since in pyrite it sets such levels over 1 eV farther apart than GW does (Zhang and Jiang, 2021, Front. Chem. 9, 747972).", "Coordinates of k are in the reciprocal axes of the conventional cell."], "values": {"band_gap_eV": 3.91, "gap_type": "direct", "valence_top_at": "zone-boundary point k = (0, 0, 1)", "conduction_bottom_at": "zone-boundary point k = (0, 0, 1)", "least_direct_gap_eV": 3.91, "band_gap_with_spin_orbit_eV": 3.88}, "structure": {"cell": {"a": 5.909, "c": 10.211}, "sites": [["Rb", "2a", 0, 0, 0], ["K", "2c", 0, 0.5, 0.25], ["Cu", "2b", 0, 0, 0.5], ["Cu", "2d", 0, 0.5, 0.75], ["F", "8g", 0.0336, 0.2941, 0.4921], ["F", "8g", 0.0967, 0.7808, 0.7553]], "relaxed_in": "r²SCAN", "starting_structure": "a calculated one from the Alexandria database"}, "ground_state": {"method": "r²SCAN", "program": "dft", "energy_above_hull_meV_per_atom": 64, "band_gap_eV": 1.81, "magnetic_order": "none"}, "notes_on_the_results": {"notes": ["The conduction bands are as low at a point near k = (0, 0, 0.56), to within 0.01 eV.", "The gap with spin–orbit coupling is HSE06's, less the 0.03 eV that the coupling takes from the gap in r²SCAN on this structure.", "In hindsight, the test on AgO probably shows no error of HSE06's."]}, "run_times": {"this_property": ["HSE06 single point with band energies (12 atoms, 4×4×4 k-mesh, bands at 2 k-points): 30 s on 16 vCPUs (Intel Xeon).", "r²SCAN+SOC single point with band energies (12 atoms, 4×4×4 k-mesh, with a search for the band edges over many further k-points): 41 s on 16 vCPUs (Intel Xeon).", "Together these used 19 vCPU-minutes.", "Of these, the runs added for a study of the band edges with spin–orbit coupling (methods run: r²SCAN+SOC) used 11 vCPU-minutes.", "A calculation may also rest on runs that weren't added for it."]}}